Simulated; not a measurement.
{"series": "On LaF₃(0001), one La atom takes one CF₃COO after another", "what_changes": "their number", "about": "These values are gathered from the members' own records, and the series may have further members that aren't given here. A pair of members is compared in the methods that have both. The methods disagree on it if two put it in opposite orders, each by more than any stated margin, and it's otherwise too close to tell if one is within that margin. Signs are counted likewise. A percentage is null where the mean size is within the margin. Agreement between methods doesn't show that they're right.", "quantities": [{"quantity": "the energy to take up the last ligand from its acid, in eV", "methods_and_checks": ["A model of a step in thermal atomic layer etching. Materials and reagents are varied systematically, so this pair needn't be a known or workable etch. Each value is the energy of its equation's right side less the left, so a large positive one is a very unfavourable step. What isn't in square brackets is a gas. Each gas is the one written molecule, though some would condense or form dimers, as those of Al and Ga do strongly. Plane-wave PAW DFT, with no zero-point terms. Learned potentials proposed the structures, r²SCAN+rVV10 converged them, and any other method is a single point on those. RPBE has no dispersion term, so can put a state that dispersion binds, as it does a large adsorbed molecule, far too high. This sort missed our check against the temperatures at which chlorosilanes and TiCl₄ begin to etch fluoride powders, which tests only an order. Over 17 cases, the energy of an atom's whole removal from one flat face in r²SCAN+rVV10 put 28 of 38 like pairs (74%) in the measured order, where the mark was 75% and chance gives 50%. Those cases rest on seven slabs, and no other ligand or sort of surface was tested. With two or more ligands on the atom, one search alone can miss a far lower form. "], "members": [{"member": "1", "note": "[surface] + CF₃COOH → [La with 1 CF₃COO] + HF.", "r²SCAN+rVV10": -0.27, "HSE06-D3(BJ)": -0.24, "rev-vdW-DF2": -0.14, "RPBE": 0.48, "ωB97M-V": -0.33}, {"member": "2", "note": "[La with 1 CF₃COO] + CF₃COOH → [La with 2 CF₃COO] + HF.", "r²SCAN+rVV10": -0.39, "HSE06-D3(BJ)": -0.36, "rev-vdW-DF2": -0.27, "RPBE": 0.4, "ωB97M-V": -0.45}, {"member": "3", "note": "[La with 2 CF₃COO] + CF₃COOH → [La with 3 CF₃COO] + HF.", "r²SCAN+rVV10": -0.31, "HSE06-D3(BJ)": -0.26, "rev-vdW-DF2": -0.18, "RPBE": 0.51, "ωB97M-V": -0.37}], "agreement": {"margin": 0.03, "all methods but RPBE": {"on_each_member's_sign": {"agree": 3, "disagree": 0}, "on_each_pair's_order": {"agree": 2, "disagree": 0, "too_close_to_tell": 1}}, "all methods": {"on_each_member's_sign": {"agree": 0, "disagree": 3}, "on_each_pair's_order": {"agree": 2, "disagree": 0, "too_close_to_tell": 1}}, "HSE06-D3(BJ) against r²SCAN+rVV10": {"on_each_member's_sign": {"agree": 3, "disagree": 0}, "on_each_pair's_order": {"agree": 2, "disagree": 0, "too_close_to_tell": 1}, "mean_difference": 0.0367, "mean_absolute_difference_as_percent_of_the_mean_size": 11.3, "mean_absolute_difference_in_changes_between_members_as_percent_of_their_mean_size": 16.7}, "rev-vdW-DF2 against r²SCAN+rVV10": {"on_each_member's_sign": {"agree": 3, "disagree": 0}, "on_each_pair's_order": {"agree": 3, "disagree": 0}, "mean_difference": 0.127, "mean_absolute_difference_as_percent_of_the_mean_size": 39.2, "mean_absolute_difference_in_changes_between_members_as_percent_of_their_mean_size": 8.3}, "ωB97M-V against r²SCAN+rVV10": {"on_each_member's_sign": {"agree": 3, "disagree": 0}, "on_each_pair's_order": {"agree": 3, "disagree": 0}, "mean_difference": -0.06, "mean_absolute_difference_as_percent_of_the_mean_size": 18.6, "mean_absolute_difference_in_changes_between_members_as_percent_of_their_mean_size": 0.0}, "RPBE against r²SCAN+rVV10": {"on_each_member's_sign": {"agree": 0, "disagree": 3}, "on_each_pair's_order": {"agree": 2, "disagree": 0, "too_close_to_tell": 1}, "mean_difference": 0.787, "mean_absolute_difference_as_percent_of_the_mean_size": 243.3, "mean_absolute_difference_in_changes_between_members_as_percent_of_their_mean_size": 58.3}}}, {"quantity": "the energy for the atom to leave with its ligands, in eV", "methods_and_checks": ["A model of a step in thermal atomic layer etching. Materials and reagents are varied systematically, so this pair needn't be a known or workable etch. Each value is the energy of its equation's right side less the left, so a large positive one is a very unfavourable step. What isn't in square brackets is a gas. Each gas is the one written molecule, though some would condense or form dimers, as those of Al and Ga do strongly. Plane-wave PAW DFT, with no zero-point terms. Learned potentials proposed the structures, r²SCAN+rVV10 converged them, and any other method is a single point on those. RPBE has no dispersion term, so can put a state that dispersion binds, as it does a large adsorbed molecule, far too high. This sort missed our check against the temperatures at which chlorosilanes and TiCl₄ begin to etch fluoride powders, which tests only an order. Over 17 cases, the energy of an atom's whole removal from one flat face in r²SCAN+rVV10 put 28 of 38 like pairs (74%) in the measured order, where the mark was 75% and chance gives 50%. Those cases rest on seven slabs, and no other ligand or sort of surface was tested. With two or more ligands on the atom, one search alone can miss a far lower form. "], "members": [{"member": "1", "note": "[La with 1 CF₃COO] → [vacancy] + LaF₂(CF₃COO).", "r²SCAN+rVV10": 6.31, "HSE06-D3(BJ)": 5.82, "rev-vdW-DF2": 5.25, "RPBE": 2.45, "ωB97M-V": 6.51}, {"member": "2", "note": "[La with 2 CF₃COO] → [vacancy] + LaF(CF₃COO)₂.", "r²SCAN+rVV10": 6.57, "HSE06-D3(BJ)": 6.03, "rev-vdW-DF2": 5.45, "RPBE": 2.09, "ωB97M-V": 6.81}, {"member": "3", "note": "[La with 3 CF₃COO] → [vacancy] + La(CF₃COO)₃.", "r²SCAN+rVV10": 6.9, "HSE06-D3(BJ)": 6.3, "rev-vdW-DF2": 5.71, "RPBE": 1.78, "ωB97M-V": 7.17}], "agreement": {"margin": 0.03, "all methods but RPBE": {"on_each_member's_sign": {"agree": 3, "disagree": 0}, "on_each_pair's_order": {"agree": 3, "disagree": 0}}, "all methods": {"on_each_member's_sign": {"agree": 3, "disagree": 0}, "on_each_pair's_order": {"agree": 0, "disagree": 3}}, "HSE06-D3(BJ) against r²SCAN+rVV10": {"on_each_member's_sign": {"agree": 3, "disagree": 0}, "on_each_pair's_order": {"agree": 3, "disagree": 0}, "mean_difference": -0.543, "mean_absolute_difference_as_percent_of_the_mean_size": 8.2, "mean_absolute_difference_in_changes_between_members_as_percent_of_their_mean_size": 18.6}, "rev-vdW-DF2 against r²SCAN+rVV10": {"on_each_member's_sign": {"agree": 3, "disagree": 0}, "on_each_pair's_order": {"agree": 3, "disagree": 0}, "mean_difference": -1.12, "mean_absolute_difference_as_percent_of_the_mean_size": 17.0, "mean_absolute_difference_in_changes_between_members_as_percent_of_their_mean_size": 22.0}, "ωB97M-V against r²SCAN+rVV10": {"on_each_member's_sign": {"agree": 3, "disagree": 0}, "on_each_pair's_order": {"agree": 3, "disagree": 0}, "mean_difference": 0.237, "mean_absolute_difference_as_percent_of_the_mean_size": 3.6, "mean_absolute_difference_in_changes_between_members_as_percent_of_their_mean_size": 11.9}, "RPBE against r²SCAN+rVV10": {"on_each_member's_sign": {"agree": 3, "disagree": 0}, "on_each_pair's_order": {"agree": 0, "disagree": 3}, "mean_difference": -4.49, "mean_absolute_difference_as_percent_of_the_mean_size": 68.0, "mean_absolute_difference_in_changes_between_members_as_percent_of_their_mean_size": 213.6}}}, {"quantity": "the energy of the whole removal from this site, in eV", "methods_and_checks": ["A model of a step in thermal atomic layer etching. Materials and reagents are varied systematically, so this pair needn't be a known or workable etch. Each value is the energy of its equation's right side less the left, so a large positive one is a very unfavourable step. What isn't in square brackets is a gas. Each gas is the one written molecule, though some would condense or form dimers, as those of Al and Ga do strongly. Plane-wave PAW DFT, with no zero-point terms. Learned potentials proposed the structures, r²SCAN+rVV10 converged them, and any other method is a single point on those. RPBE has no dispersion term, so can put a state that dispersion binds, as it does a large adsorbed molecule, far too high. This sort missed our check against the temperatures at which chlorosilanes and TiCl₄ begin to etch fluoride powders, which tests only an order. Over 17 cases, the energy of an atom's whole removal from one flat face in r²SCAN+rVV10 put 28 of 38 like pairs (74%) in the measured order, where the mark was 75% and chance gives 50%. Those cases rest on seven slabs, and no other ligand or sort of surface was tested. With two or more ligands on the atom, one search alone can miss a far lower form. "], "members": [{"member": "1", "note": "[surface] + CF₃COOH → [vacancy] + LaF₂(CF₃COO) + HF.", "r²SCAN+rVV10": 6.04, "HSE06-D3(BJ)": 5.58, "rev-vdW-DF2": 5.12, "RPBE": 2.94, "ωB97M-V": 6.19}, {"member": "2", "note": "[surface] + 2 CF₃COOH → [vacancy] + LaF(CF₃COO)₂ + 2 HF.", "r²SCAN+rVV10": 5.91, "HSE06-D3(BJ)": 5.43, "rev-vdW-DF2": 5.04, "RPBE": 2.98, "ωB97M-V": 6.03}, {"member": "3", "note": "[surface] + 3 CF₃COOH → [vacancy] + La(CF₃COO)₃ + 3 HF.", "r²SCAN+rVV10": 5.94, "HSE06-D3(BJ)": 5.43, "rev-vdW-DF2": 5.12, "RPBE": 3.17, "ωB97M-V": 6.02}], "agreement": {"margin": 0.03, "all methods but RPBE": {"on_each_member's_sign": {"agree": 3, "disagree": 0}, "on_each_pair's_order": {"agree": 1, "disagree": 0, "too_close_to_tell": 2}}, "all methods": {"on_each_member's_sign": {"agree": 3, "disagree": 0}, "on_each_pair's_order": {"agree": 0, "disagree": 2, "too_close_to_tell": 1}}, "HSE06-D3(BJ) against r²SCAN+rVV10": {"on_each_member's_sign": {"agree": 3, "disagree": 0}, "on_each_pair's_order": {"agree": 2, "disagree": 0, "too_close_to_tell": 1}, "mean_difference": -0.483, "mean_absolute_difference_as_percent_of_the_mean_size": 8.1, "mean_absolute_difference_in_changes_between_members_as_percent_of_their_mean_size": 38.5}, "rev-vdW-DF2 against r²SCAN+rVV10": {"on_each_member's_sign": {"agree": 3, "disagree": 0}, "on_each_pair's_order": {"agree": 1, "disagree": 0, "too_close_to_tell": 2}, "mean_difference": -0.87, "mean_absolute_difference_as_percent_of_the_mean_size": 14.6, "mean_absolute_difference_in_changes_between_members_as_percent_of_their_mean_size": 76.9}, "ωB97M-V against r²SCAN+rVV10": {"on_each_member's_sign": {"agree": 3, "disagree": 0}, "on_each_pair's_order": {"agree": 2, "disagree": 0, "too_close_to_tell": 1}, "mean_difference": 0.117, "mean_absolute_difference_as_percent_of_the_mean_size": 2.0, "mean_absolute_difference_in_changes_between_members_as_percent_of_their_mean_size": 53.8}, "RPBE against r²SCAN+rVV10": {"on_each_member's_sign": {"agree": 3, "disagree": 0}, "on_each_pair's_order": {"agree": 0, "disagree": 2, "too_close_to_tell": 1}, "mean_difference": -2.93, "mean_absolute_difference_as_percent_of_the_mean_size": 49.2, "mean_absolute_difference_in_changes_between_members_as_percent_of_their_mean_size": 253.8}}}, {"quantity": "the energy of the whole removal from the bulk crystal, in eV", "methods_and_checks": ["A model of a step in thermal atomic layer etching. Materials and reagents are varied systematically, so this pair needn't be a known or workable etch. Each value is the energy of its equation's right side less the left, so a large positive one is a very unfavourable step. What isn't in square brackets is a gas. Each gas is the one written molecule, though some would condense or form dimers, as those of Al and Ga do strongly. Plane-wave PAW DFT, with no zero-point terms. Learned potentials proposed the structures, r²SCAN+rVV10 converged them, and any other method is a single point on those. RPBE has no dispersion term, so can put a state that dispersion binds, as it does a large adsorbed molecule, far too high. This sort missed our check against the temperatures at which chlorosilanes and TiCl₄ begin to etch fluoride powders, which tests only an order. Over 17 cases, the energy of an atom's whole removal from one flat face in r²SCAN+rVV10 put 28 of 38 like pairs (74%) in the measured order, where the mark was 75% and chance gives 50%. Those cases rest on seven slabs, and no other ligand or sort of surface was tested. With two or more ligands on the atom, one search alone can miss a far lower form. "], "members": [{"member": "1", "note": "[La's share of the crystal] + CF₃COOH → LaF₂(CF₃COO) + HF.", "r²SCAN+rVV10": 4.31, "HSE06-D3(BJ)": 4.11, "rev-vdW-DF2": 3.72, "RPBE": 2.27, "ωB97M-V": 4.42}, {"member": "2", "note": "[La's share of the crystal] + 2 CF₃COOH → LaF(CF₃COO)₂ + 2 HF.", "r²SCAN+rVV10": 4.18, "HSE06-D3(BJ)": 3.96, "rev-vdW-DF2": 3.65, "RPBE": 2.31, "ωB97M-V": 4.26}, {"member": "3", "note": "[La's share of the crystal] + 3 CF₃COOH → La(CF₃COO)₃ + 3 HF.", "r²SCAN+rVV10": 4.2, "HSE06-D3(BJ)": 3.97, "rev-vdW-DF2": 3.73, "RPBE": 2.51, "ωB97M-V": 4.26}], "agreement": {"margin": 0.03, "all methods but RPBE": {"on_each_member's_sign": {"agree": 3, "disagree": 0}, "on_each_pair's_order": {"agree": 1, "disagree": 0, "too_close_to_tell": 2}}, "all methods": {"on_each_member's_sign": {"agree": 3, "disagree": 0}, "on_each_pair's_order": {"agree": 0, "disagree": 2, "too_close_to_tell": 1}}, "HSE06-D3(BJ) against r²SCAN+rVV10": {"on_each_member's_sign": {"agree": 3, "disagree": 0}, "on_each_pair's_order": {"agree": 2, "disagree": 0, "too_close_to_tell": 1}, "mean_difference": -0.217, "mean_absolute_difference_as_percent_of_the_mean_size": 5.1, "mean_absolute_difference_in_changes_between_members_as_percent_of_their_mean_size": 23.1}, "rev-vdW-DF2 against r²SCAN+rVV10": {"on_each_member's_sign": {"agree": 3, "disagree": 0}, "on_each_pair's_order": {"agree": 1, "disagree": 0, "too_close_to_tell": 2}, "mean_difference": -0.53, "mean_absolute_difference_as_percent_of_the_mean_size": 12.5, "mean_absolute_difference_in_changes_between_members_as_percent_of_their_mean_size": 92.3}, "ωB97M-V against r²SCAN+rVV10": {"on_each_member's_sign": {"agree": 3, "disagree": 0}, "on_each_pair's_order": {"agree": 2, "disagree": 0, "too_close_to_tell": 1}, "mean_difference": 0.0833, "mean_absolute_difference_as_percent_of_the_mean_size": 2.0, "mean_absolute_difference_in_changes_between_members_as_percent_of_their_mean_size": 38.5}, "RPBE against r²SCAN+rVV10": {"on_each_member's_sign": {"agree": 3, "disagree": 0}, "on_each_pair's_order": {"agree": 0, "disagree": 2, "too_close_to_tell": 1}, "mean_difference": -1.87, "mean_absolute_difference_as_percent_of_the_mean_size": 44.1, "mean_absolute_difference_in_changes_between_members_as_percent_of_their_mean_size": 269.2}}}]}